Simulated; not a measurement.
{"material": "ZrO2 with Yb on 6.25% of the cation sites and compensating vacancies on 1.56% of the O sites, stress-free", "series": ["ZrO2 with 2 X on cation sites and 1 anion vacancy, in a cell of 32 formula units, stress-free: the element X changes", "Fluorite oxides with 2 Yb on cation sites and 1 anion vacancy, in a cell of 32 formula units, stress-free: the host changes", "ZrO2 with 2n Yb on cation sites and n anion vacancies, in a cell of 32 formula units, stress-free: the number n changes"], "method": "Plane-wave PAW DFT in our DFT code, with static nuclei, in a neutral periodic cell of 32 formula units, Zr30Yb2O63. Structures were searched with the learned potential PET-MAD, which also proposed the steps, and relaxed on r²SCAN+rVV10's forces at the k-point (¼, ¼, ¼). Values in r²SCAN, PBEsol and LDA are each relaxed again in that functional, on its own lattice, and HSE06's are single points on the r²SCAN+rVV10 structures. Energies, gaps and charges are taken on four k-points that include Γ, after a search for lower electronic states, which also tries spin in the main method, and in the others if the gap is narrow. A gap is between the last filled and the first empty level there, a defect's included. The smooth cutoff is centred at 570 eV, or 510 eV in HSE06. The cell's edges are free and its angles held. The polar phase's long axis is a, its polar and spacer layers alternate along b, and its polar axis is c. Space groups are those of the pure oxides. The starting state was tested for a plateau by relaxing its atoms further, towards 0.001 eV/Å, and then its cell if they moved, and any fall of over 0.5 meV per formula unit was kept. The reversed states and any minimum on a route weren't tested so. The cations are in one fixed quasi-random arrangement. The 4f shell of Yb is held in the core. Coordinations are Hoppe's effective ones, with their weighted bond lengths. The dopants' and vacancies' sites aren't searched again in the reversed state, so it can differ in energy. Uniform reversal is a climbing elastic band on which the rows of anions along c are held in step, as is the ions' net shift along a and b. The atoms are otherwise free. A barrier is its top over the starting state. That top wasn't tested for a second unstable direction, so a lower way may lie beside it. The polarisation is half the charge that a reversal moves along c, by Berry phases. Those phases, and the images' and the reversed state's energies, are at (¼, ¼, ¼). The steepest slope is the field along c at which the band's own path would run downhill throughout. Nothing is relaxed in a field, so it only estimates the intrinsic coercive field. Real films switch by nuclei and moving walls, at lower fields. The free path holds no atoms, and its barrier depends on the cell's size. It was searched with PET-MAD, on which its way between the saddles rests. The other methods have only the saddle that is highest in the main one.", "known_errors": ["The checks against measurements give mean differences, for r²SCAN+rVV10 unless another method is named. Our marks were set beforehand. A value's is in brackets, and changes between compositions or stresses have to be within 50% of their size, with 80% going the right way.", "The polarisation by the tetragonal route, against spontaneous ones inferred from Y-doped HfO2 films: 12% off on 3 values (mark 20%). This met our marks.", "That polarisation, against √3 times the remanent one of (111) HfO2 films with Ce, Y or Zr: 2.1 times as large on 5 values (mark 20%); the changes are 46% off; 2 of 2 go the right way. This missed our marks. A remanent value counts only the part of a film that is polar and switches.", "The steepest slope of a uniform reversal's energy against its polarisation, on the route where it's least, against the coercive fields along c of (111) HfO2 films with Ce, Y or Zr: 7.7 times as large on 5 values (mark 50%). This missed our marks. Films switch by nuclei and moving walls.", "Barriers have no measured values. Other dopants weren't checked, nor the effects of vacancies or strain.", "VASP's r²SCAN+rVV10 differs by 4% on 22 barriers (of 74 meV per formula unit on average).", "In undoped crystals, on 24 barriers (of 106 meV per formula unit on average), the differences from the RPA are 5% for r²SCAN+rVV10, 7% for r²SCAN, 5% for PBEsol, 9% for LDA and 12% for HSE06.", "The free path is searched twice, the second time harder, and the lower sound one is kept. ", "Our DFT code warns that the Berry phases' mesh is coarse, but 2×2×4 k-points changed 15 polarisations by 0.3% at most.", "Another quasi-random arrangement of the dopants changed 48 uniform barriers by 11% on average, and 37 meV per formula unit at most."], "starting_state": {"r²SCAN+rVV10": {"a_b_c_A": [5.276, 5.072, 5.107], "volume_per_cation_site_A3": 34.17, "by_element": {"Yb": {"coordination": 6.4, "bond_A": 2.231, "bader_charge_e": 2.2}, "Zr": {"coordination": 6.7, "bond_A": 2.144, "bader_charge_e": 2.69}, "O": {"coordination": 3.4, "bond_A": 2.147, "bader_charge_e": -1.35}}, "mean_anion_shifts_from_fluorite_A": {"tetragonal_along_a": 0.345, "polar_along_c": 0.27, "antipolar_along_c": 0.263}}, "gap_eV": {"r²SCAN+rVV10": 3.73, "HSE06": 4.84}}, "uniform_reversal": {"by the tetragonal structure": {"motion": "The threefold oxygens go back through their fluorite sites, and the same layers end polar.", "barrier_meV_per_formula_unit": {"r²SCAN+rVV10": 29.7, "r²SCAN": 29.9, "PBEsol": 29.6}, "polarisation_uC_per_cm2": {"r²SCAN+rVV10": 48.6, "r²SCAN": 46.9, "PBEsol": 49.4, "LDA": 50.9}, "steepest_slope_as_a_field_there_and_back_MV_per_cm": {"r²SCAN+rVV10": [7.6, 6.4], "r²SCAN": [7.6, 6.3], "PBEsol": [7.6, 6.7], "LDA": [8.7, 8.3]}, "reversed_state's_energy_meV_per_formula_unit": {"r²SCAN+rVV10": 9.9, "r²SCAN": 9.9, "PBEsol": 9.4, "LDA": 9.0}, "r²SCAN+rVV10": {"tetragonal_minimum": "yes", "anions'_mean_travel_against_the_cations_A": 0.534, "effective_charge_of_an_anion_over_that_travel_e": -1.97, "images": {"charge_switched_uC_per_cm2": [0.0, 6.2, 12.4, 18.2, 23.8, 35.0, 47.4, 58.6, 67.7, 74.8, 83.7, 90.7, 97.2], "energy_meV_per_formula_unit": [0.0, 4.7, 14.5, 22.0, 24.5, 16.1, 7.0, 14.8, 25.8, 29.7, 23.8, 14.4, 9.9], "largest_force_left_eV_per_A": 0.08}}, "top": {"r²SCAN+rVV10": {"a_b_c_A": [5.239, 5.101, 5.11], "volume_per_cation_site_A3": 34.14, "by_element": {"Yb": {"coordination": 6.6, "bond_A": 2.238, "bader_charge_e": 2.21}, "Zr": {"coordination": 6.4, "bond_A": 2.139, "bader_charge_e": 2.69}, "O": {"coordination": 3.3, "bond_A": 2.145, "bader_charge_e": -1.35}}, "mean_anion_shifts_from_fluorite_A": {"tetragonal_along_a": 0.29, "polar_along_c": -0.134, "antipolar_along_c": -0.107}}, "gap_eV": {"r²SCAN+rVV10": 4.13, "HSE06": 5.23}}}, "with the layers changing roles": {"motion": "The spacer layers turn polar as the polar ones turn into spacers. Halfway is the Pbcn structure, or the tetragonal one where the antipolar shift vanishes.", "barrier_meV_per_formula_unit": {"r²SCAN+rVV10": 33.3, "r²SCAN": 32.9, "PBEsol": 33.3, "HSE06": 32.8}, "polarisation_uC_per_cm2": {"r²SCAN+rVV10": 48.2, "r²SCAN": 46.3, "PBEsol": 48.8, "LDA": 50.6}, "steepest_slope_as_a_field_there_and_back_MV_per_cm": {"r²SCAN+rVV10": [7.4, 6.3], "r²SCAN": [7.5, 6.1], "PBEsol": [7.5, 6.4], "LDA": [9.3, 7.9]}, "reversed_state's_energy_meV_per_formula_unit": {"r²SCAN+rVV10": 14.2, "r²SCAN": 13.9, "PBEsol": 14.8, "LDA": 15.7}, "antipolar_shift_near_halfway_A": {"r²SCAN+rVV10": 0.01, "r²SCAN": 0.01, "PBEsol": 0.01, "LDA": 0.01}, "r²SCAN+rVV10": {"anions'_mean_travel_against_the_cations_A": 0.53, "effective_charge_of_an_anion_over_that_travel_e": -1.97, "images": {"charge_switched_uC_per_cm2": [0.0, 4.8, 9.6, 14.6, 21.0, 30.4, 47.9, 66.7, 67.1, 70.1, 75.2, 81.2, 86.5, 91.5, 96.4], "energy_meV_per_formula_unit": [0.0, 2.9, 9.5, 17.3, 24.2, 23.0, 10.4, 28.2, 28.6, 31.5, 33.3, 29.8, 23.2, 17.0, 14.2], "largest_force_left_eV_per_A": 0.07}}, "top": {"r²SCAN+rVV10": {"a_b_c_A": [5.245, 5.104, 5.107], "volume_per_cation_site_A3": 34.18, "by_element": {"Yb": {"coordination": 6.6, "bond_A": 2.24, "bader_charge_e": 2.21}, "Zr": {"coordination": 6.3, "bond_A": 2.137, "bader_charge_e": 2.69}, "O": {"coordination": 3.3, "bond_A": 2.143, "bader_charge_e": -1.35}}, "mean_anion_shifts_from_fluorite_A": {"tetragonal_along_a": 0.296, "polar_along_c": -0.135, "antipolar_along_c": 0.119}}, "gap_eV": {"r²SCAN+rVV10": 4.08, "HSE06": 5.18}}}, "across the cation planes": {"motion": "The threefold oxygens go on through a plane of cations, by the Pbcm structure. That moves charge the opposite way to the other two routes.", "barrier_meV_per_formula_unit": {"r²SCAN+rVV10": 134.9, "r²SCAN": 146.9, "PBEsol": 138.6, "LDA": 136.1, "HSE06": 167.4}, "polarisation_uC_per_cm2": {"r²SCAN+rVV10": 66.5, "r²SCAN": 67.7, "PBEsol": 66.3, "LDA": 66.6}, "steepest_slope_as_a_field_there_and_back_MV_per_cm": {"r²SCAN+rVV10": [15.3, 14.1], "r²SCAN": [16.2, 15.1], "PBEsol": [16.0, 14.7], "LDA": [16.2, 14.8]}, "reversed_state's_energy_meV_per_formula_unit": {"r²SCAN+rVV10": 2.0, "r²SCAN": 2.1, "PBEsol": 2.0, "LDA": 1.9}, "r²SCAN+rVV10": {"anions'_mean_travel_against_the_cations_A": 0.717, "effective_charge_of_an_anion_over_that_travel_e": -2.01, "images": {"charge_switched_uC_per_cm2": [0.0, 8.0, 18.3, 31.6, 48.0, 66.2, 84.0, 100.5, 114.5, 125.0, 132.9], "energy_meV_per_formula_unit": [0.0, 7.3, 33.1, 76.2, 117.1, 134.8, 117.0, 75.0, 33.6, 9.0, 2.0], "largest_force_left_eV_per_A": 0.07}}, "top": {"r²SCAN+rVV10": {"a_b_c_A": [5.31, 5.02, 5.003], "volume_per_cation_site_A3": 33.34, "by_element": {"Yb": {"coordination": 6.2, "bond_A": 2.236, "bader_charge_e": 2.2}, "Zr": {"coordination": 6.1, "bond_A": 2.125, "bader_charge_e": 2.67}, "O": {"coordination": 3.1, "bond_A": 2.117, "bader_charge_e": -1.34}}, "mean_anion_shifts_from_fluorite_A": {"tetragonal_along_a": 0.362, "polar_along_c": 0.615, "antipolar_along_c": 0.615}}, "gap_eV": {"r²SCAN+rVV10": 3.51, "HSE06": 4.56}}}}, "easiest_uniform_route": {"r²SCAN+rVV10": "by the tetragonal structure", "r²SCAN": "by the tetragonal structure", "PBEsol": "by the tetragonal structure", "HSE06": "by the tetragonal structure"}, "lowest_free_path_found": {"search": "PET-MAD relaxed 14 paths, towards 3 reversed states. The one that was kept, by its r²SCAN+rVV10 top, began as the route by the tetragonal structure, taken as a moving front. It has 2 high summits in PET-MAD, of which r²SCAN+rVV10 refined 1.", "barrier_meV_per_formula_unit": {"r²SCAN+rVV10": 26.6, "r²SCAN": 27.1, "PBEsol": 26.4, "LDA": 21.5, "HSE06": 27.2}, "r²SCAN+rVV10": {"barrier_eV_per_cell": 0.85, "barrier_over_the_lowest_uniform_one": 0.9, "rows_of_oxygen_at_the_top": {"under a fifth of the way": 0, "on their way": 6, "over four fifths of the way": 2}}, "top": {"r²SCAN+rVV10": {"a_b_c_A": [5.237, 5.099, 5.111], "volume_per_cation_site_A3": 34.12, "by_element": {"Yb": {"coordination": 6.7, "bond_A": 2.243, "bader_charge_e": 2.21}, "Zr": {"coordination": 6.4, "bond_A": 2.14, "bader_charge_e": 2.69}, "O": {"coordination": 3.3, "bond_A": 2.146, "bader_charge_e": -1.35}}, "mean_anion_shifts_from_fluorite_A": {"tetragonal_along_a": 0.291, "polar_along_c": -0.138, "antipolar_along_c": -0.11}}, "gap_eV": {"r²SCAN+rVV10": 4.2, "HSE06": 5.3}}}, "changes": {"from": "ZrO2, stress-free", "the barrier to uniform reversal by the tetragonal structure, in meV per formula unit": {"r²SCAN+rVV10": -12.5, "r²SCAN": -10.9, "PBEsol": -11.9, "HSE06": -11.0, "methods_agree_on_the_sign": "yes"}, "the barrier to uniform reversal with the layers changing roles, in meV per formula unit": "Not compared, as the two cases' bands pass by different structures halfway.", "the barrier to uniform reversal across the cation planes, in meV per formula unit": {"r²SCAN+rVV10": 5.8, "r²SCAN": 4.5, "PBEsol": 3.8, "LDA": 5.4, "HSE06": 3.6, "methods_agree_on_the_sign": "yes"}, "the barrier on the lowest free path found, in meV per formula unit": {"r²SCAN+rVV10": -15.6, "r²SCAN": -13.7, "PBEsol": -15.2, "LDA": -16.8, "HSE06": -13.7, "methods_agree_on_the_sign": "yes", "note": "The two paths differ in kind, as only one has its rows in step at its top."}, "the polarisation that reverses by the tetragonal structure, in μC/cm²": {"r²SCAN+rVV10": -5.1, "r²SCAN": -4.8, "PBEsol": -5.1, "LDA": -5.5, "methods_agree_on_the_sign": "yes"}, "the polarisation that reverses across the cation planes, in μC/cm²": {"r²SCAN+rVV10": 0.0, "r²SCAN": -0.1, "PBEsol": 0.1, "LDA": 0.5, "methods_agree_on_the_sign": "too close to tell"}}, "r²SCAN+rVV10_structure_at_the_top_by_the_tetragonal_structure": {"cell_A": [[10.478, 0.0, 0.0], [0.0, 10.202, 0.0], [0.0, 0.0, 10.219]], "fractional_positions": {"Yb": "0.9891 0.0067 0.0269; 0.2498 0.5094 0.2817", "Zr": "0.9914 0.0058 0.5287; 0.0148 0.2465 0.2772; 0.0028 0.2523 0.7762; 0.9945 0.5081 0.0299; 0.9922 0.5030 0.5245; 0.0116 0.7514 0.2733; 0.0063 0.7465 0.7780; 0.2559 0.0029 0.2750; 0.2550 0.9997 0.7716; 0.2347 0.2352 0.0101; 0.2401 0.2447 0.5282; 0.2570 0.5063 0.7791; 0.2417 0.7499 0.0254; 0.2403 0.7422 0.5279; 0.4924 0.0043 0.0252; 0.4901 0.0036 0.5261; 0.5121 0.2407 0.2829; 0.5015 0.2493 0.7784; 0.5105 0.5109 0.0152; 0.4919 0.5039 0.5232; 0.5088 0.7423 0.2754; 0.5044 0.7514 0.7721; 0.7633 0.0076 0.2819; 0.7579 0.0064 0.7768; 0.7378 0.2467 0.0314; 0.7407 0.2444 0.5317; 0.7609 0.5053 0.2777; 0.7606 0.5086 0.7771; 0.7435 0.7549 0.0254; 0.7423 0.7457 0.5249", "O": "0.1438 0.1222 0.1490; 0.1070 0.1113 0.3958; 0.1422 0.1124 0.6452; 0.1098 0.1237 0.8940; 0.1124 0.3702 0.1314; 0.1586 0.3550 0.3879; 0.0829 0.3573 0.6271; 0.1578 0.3629 0.8749; 0.1416 0.6244 0.1419; 0.1048 0.6199 0.4003; 0.1443 0.6111 0.6480; 0.1076 0.6165 0.8962; 0.0963 0.8640 0.1351; 0.1713 0.8583 0.3790; 0.0847 0.8578 0.6274; 0.1599 0.8603 0.8774; 0.3906 0.1532 0.1426; 0.3574 0.1339 0.4000; 0.3930 0.1313 0.6509; 0.3541 0.1249 0.8948; 0.4148 0.3905 0.3675; 0.3376 0.3862 0.6336; 0.3991 0.3776 0.9066; 0.3982 0.6132 0.1480; 0.3629 0.6426 0.4054; 0.3943 0.6289 0.6526; 0.3601 0.6315 0.8997; 0.3382 0.8955 0.1227; 0.4217 0.8982 0.3668; 0.3380 0.8865 0.6253; 0.4094 0.8884 0.8757; 0.6405 0.1120 0.1515; 0.6116 0.1115 0.4038; 0.6400 0.1175 0.6533; 0.6011 0.1282 0.9029; 0.5752 0.3603 0.1310; 0.6682 0.3552 0.3777; 0.5828 0.3585 0.6293; 0.6546 0.3757 0.8859; 0.6509 0.6161 0.1426; 0.6075 0.6099 0.3935; 0.6441 0.6136 0.6434; 0.6109 0.6274 0.8913; 0.5799 0.8534 0.1222; 0.6683 0.8532 0.3714; 0.5855 0.8588 0.6251; 0.6559 0.8731 0.8828; 0.8863 0.1464 0.1549; 0.8600 0.1383 0.4043; 0.8926 0.1354 0.6508; 0.8493 0.1421 0.8972; 0.8371 0.3969 0.1210; 0.9173 0.3965 0.3695; 0.8351 0.3916 0.6273; 0.9131 0.3968 0.8757; 0.8973 0.6369 0.1508; 0.8560 0.6351 0.4005; 0.8944 0.6354 0.6494; 0.8576 0.6362 0.9015; 0.8334 0.8921 0.1306; 0.9196 0.8969 0.3730; 0.8310 0.8972 0.6182; 0.9052 0.8884 0.8681"}}, "run_times": ["tighter r²SCAN+rVV10 relaxations of the phases in our DFT code, 12 runs (95 atoms): 44 to 167 s each on 8 vCPUs (AMD EPYC, Intel Xeon).", "one route's r²SCAN+rVV10 relaxations and elastic bands in our DFT code, with starts and steps from PET-MAD, 3 runs (95 atoms): 961 to 2,117 s each on 8 vCPUs (AMD EPYC).", "a search for paths with PET-MAD, and its r²SCAN+rVV10 saddles in our DFT code, 2 runs (95 atoms): 1,182 to 2,055 s each on 16 vCPUs (AMD EPYC).", "r²SCAN+rVV10 single points in our DFT code, with a search for lower electronic states and Bader charges (95 atoms): 1,459 s on 16 vCPUs (Intel Xeon).", "the phases, bands and saddle relaxed again in r²SCAN, in our DFT code, with steps from PET-MAD (95 atoms): 1,713 s on 8 vCPUs (AMD EPYC).", "tighter r²SCAN relaxations of the phases in our DFT code (95 atoms): 314 s on 8 vCPUs (Intel Xeon).", "r²SCAN single points in our DFT code, with a search for lower electronic states (95 atoms): 439 s on 16 vCPUs (AMD EPYC).", "the phases, bands and saddle relaxed again in PBEsol, in our DFT code, with steps from PET-MAD (95 atoms): 1,054 s on 8 vCPUs (AMD EPYC).", "tighter PBEsol relaxations of the phases in our DFT code (95 atoms): 196 s on 8 vCPUs (AMD EPYC).", "PBEsol single points in our DFT code, with a search for lower electronic states (95 atoms): 206 s on 16 vCPUs (AMD EPYC).", "the phases, bands and saddle relaxed again in LDA, in our DFT code, with steps from PET-MAD (95 atoms): 1,429 s on 8 vCPUs (AMD EPYC).", "tighter LDA relaxations of the phases in our DFT code (95 atoms): 123 s on 8 vCPUs (AMD EPYC).", "LDA single points in our DFT code, with a search for lower electronic states (95 atoms): 221 s on 16 vCPUs (AMD EPYC).", "HSE06 single points in our DFT code, with a search for lower electronic states (95 atoms): 59 s on one H200.", "r²SCAN+rVV10 single points in our DFT code, with a search for lower electronic states and Berry phases (95 atoms): 1,137 s on 16 vCPUs (AMD EPYC).", "r²SCAN single points in our DFT code, with a search for lower electronic states and Berry phases (95 atoms): 1,266 s on 16 vCPUs (AMD EPYC).", "PBEsol single points in our DFT code, with a search for lower electronic states and Berry phases (95 atoms): 767 s on 16 vCPUs (AMD EPYC).", "LDA single points in our DFT code, with a search for lower electronic states and Berry phases (95 atoms): 736 s on 16 vCPUs (AMD EPYC).", "r²SCAN+rVV10 single points in our DFT code, with a search for lower electronic states, 2 runs (95 atoms): 114 to 162 s each on 16 vCPUs (AMD EPYC)."]}